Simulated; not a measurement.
{"formula": "Mn2FeO5", "space_group": "Cmcm", "property": "electric field gradients and quadrupole couplings", "method": {"name": "r²SCAN+U (U = 1.7 eV on Mn and 2.5 eV on Fe)", "program": "dft", "known_error": "In our tests on 74 crystals, none a known magnet or with a U, 83 quadrupole couplings lay typically 10% from the measured ones, but small ones can be far off, and in four salts with nearly degenerate d orbitals Fe's Mössbauer splittings were mostly 1.6 to 3 times too large."}, "notes": ["The gradients are for atoms at rest. Vzz is the tensor's principal value of largest size. A coupling is the size of eQVzz/h, for the isotope's tabulated quadrupole moment Q (Stone, IAEA, INDC(NDS)-0833, 2021). A site's number counts its element's sites in the structure's order.", "The gradients are those of the magnetic state, whose order, uneven filling of the orbitals or slight distortion can give a site a gradient or an asymmetry that the structure's symmetry forbids. Where it makes a site's atoms differ, the largest is given. An NQR line leaves out the hyperfine field of that order, which would split it.", "The remaining notes are on the crystal's structure and ground state.", "r²SCAN+U can choose the wrong magnetic order, or give one to a crystal that really has none."], "caution": "Some of these results are doubtful; see the notes after them.", "values": {"sites": {"Mn": {"Vzz_1e21_V_per_m2": 3.42, "asymmetry": 0.79, "Vzz_axis": "at 18° to its shortest bond (to O)", "isotope": "55Mn", "quadrupole_coupling_size_MHz": 27.3, "highest_NQR_line_MHz": 7.48}, "Fe": {"Vzz_1e21_V_per_m2": 3.92, "asymmetry": 0.68}, "O1": {"Vzz_1e21_V_per_m2": 3.88, "asymmetry": 0.68, "isotope": "17O", "quadrupole_coupling_size_MHz": 2.4, "highest_NQR_line_MHz": 0.67}, "O2": {"Vzz_1e21_V_per_m2": -6.94, "asymmetry": 0.16, "isotope": "17O", "quadrupole_coupling_size_MHz": 4.3, "highest_NQR_line_MHz": 1.28}, "O3": {"Vzz_1e21_V_per_m2": -5.53, "asymmetry": 0.54, "isotope": "17O", "quadrupole_coupling_size_MHz": 3.42, "highest_NQR_line_MHz": 0.977}}}, "structure": {"cell": {"a": 3.872, "b": 9.525, "c": 9.56}, "sites": [["Mn", "8f", 0, 0.1381, 0.0596], ["Fe", "4c", 0, 0.8005, 0.25], ["O", "4c", 0, 0.2247, 0.25], ["O", "8f", 0, 0.0518, 0.615], ["O", "8f", 0, 0.3149, 0.5587]], "relaxed_in": "r²SCAN+U (U = 1.7 eV on Mn and 2.5 eV on Fe)", "starting_structure": "a calculated one from the Open Quantum Materials Database"}, "ground_state": {"method": "r²SCAN+U", "program": "dft", "energy_above_hull_meV_per_atom": 54, "magnetic_order": "ferrimagnetic"}, "notes_on_the_results": {"notes": ["By Löwdin's projections, Mn's d orbitals hold 4.99 electrons, and dxy + dx²−y² − (dxz + dyz)/2 − dz² is +0.17, with z along the axis of Vzz. These counts move charge from anions to cations, so they compare only between sites with like neighbours, and to about 0.03 electron. A positive imbalance makes Vzz more positive, but uneven p orbitals, which aren't counted, often outweigh it.", "At Fe, O1, O2 and O3, a coarser mesh of k-points may change the gradient by up to a quarter, or by 0.04 × 10²¹ V/m² where it is small.", "The remaining notes are on the crystal's structure and ground state.", "The electrons with a U may settle in several states, and this is the lowest that a search found in this cell.", "The crystal comes out as a metal with its U, which suits insulators: a U favours moments, and an order of charges or orbitals that would open a gap can be missed."]}, "run_times": {"this_property": ["r²SCAN+U single point with electric field gradients, 2 runs (16 atoms, spin-polarised): 51 s (640 k-points) and 74 s (1,176 k-points) on 16 vCPUs (AMD EPYC).", "r²SCAN+U single point (16 atoms, 640 k-points, spin-polarised): 57 s on 16 vCPUs (AMD EPYC).", "Together these used 49 vCPU-minutes."]}}